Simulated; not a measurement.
{"series": "Loss of Cl from LaClₙ as a radical, in the gas", "what_changes": "the number of ligands, n", "about": "These values are gathered from the members' own records, and the series may have further members that aren't given here. A pair of members is compared in the methods that have both. The methods disagree on it if two put it in opposite orders, each by more than any stated margin, and it's otherwise too close to tell if one is within that margin. Signs are counted likewise. A percentage is null where the mean size is within the margin. Agreement between methods doesn't show that they're right.", "quantities": [{"quantity": "the reaction's enthalpy at 298 K, in kJ/mol", "methods_and_checks": ["Single points, in Gaussian bases, on PBE0-D3(BJ) structures, with shared vibrational and spin–orbit terms. CCSD(T) is in a triple-zeta basis, with MP2's correction to quadruple zeta. A member may never have been made. The check that follows covers only the members that are marked as within it. On 30 measured transition metals' bond enthalpies (nearly all to F, Cl or methyl, and none of them to Zr or Hf), ωB97M-V is off by a mean of 18 kJ/mol (4.8%), and passes the marks that were set beforehand."], "members": [{"member": "LaCl3", "ωB97M-V": 527.1, "PBE0-D3(BJ)": 512.7, "r²SCAN-D4": 517.0, "ωB97M(2)": 512.9, "CCSD(T)": 507.9}, {"member": "LaCl2", "note": "In ωB97M-V, LaCl is a mixture of spins (⟨S²⟩ is 0.36, against 0.00 for a pure singlet), and its energy isn't corrected for that. The methods disagree on the spin of LaCl: the triplet is lower in PBE0-D3(BJ) and r²SCAN-D4. Every value is for the singlet.", "ωB97M-V": 506.5, "PBE0-D3(BJ)": 508.0, "r²SCAN-D4": 511.2, "ωB97M(2)": 502.0, "CCSD(T)": 483.5}, {"member": "LaCl", "note": "In ωB97M-V, LaCl is a mixture of spins (⟨S²⟩ is 0.36, against 0.00 for a pure singlet), and its energy isn't corrected for that. The methods disagree on the spin of LaCl: the triplet is lower in PBE0-D3(BJ) and r²SCAN-D4. Every value is for the singlet. In ωB97M-V, La is a mixture of spins (⟨S²⟩ is 0.86, against 0.75 for a pure doublet), and its energy isn't corrected for that. La has a degenerate ground state, whose spin–orbit lowering (about 10 kJ/mol to first order) is treated only roughly, and may be missed in part or wholly. Every method shares that error. The methods disagree on the spin of La: the quartet is lower in r²SCAN-D4. Every value is for the doublet.", "ωB97M-V": 504.1, "PBE0-D3(BJ)": 501.5, "r²SCAN-D4": 507.6, "ωB97M(2)": 494.9, "CCSD(T)": 487.8}], "agreement": {"margin": 4.0, "all methods": {"on_each_member's_sign": {"agree": 3, "disagree": 0}, "on_each_pair's_order": {"agree": 2, "disagree": 1}}, "PBE0-D3(BJ) against ωB97M-V": {"on_each_member's_sign": {"agree": 3, "disagree": 0}, "on_each_pair's_order": {"agree": 2, "disagree": 0, "too_close_to_tell": 1}, "mean_difference": -5.17, "mean_absolute_difference_as_percent_of_the_mean_size": 1.2, "mean_absolute_difference_in_changes_between_members_as_percent_of_their_mean_size": 69.1}, "r²SCAN-D4 against ωB97M-V": {"on_each_member's_sign": {"agree": 3, "disagree": 0}, "on_each_pair's_order": {"agree": 2, "disagree": 0, "too_close_to_tell": 1}, "mean_difference": -0.633, "mean_absolute_difference_as_percent_of_the_mean_size": 1.2, "mean_absolute_difference_in_changes_between_members_as_percent_of_their_mean_size": 64.3}, "ωB97M(2) against ωB97M-V": {"on_each_member's_sign": {"agree": 3, "disagree": 0}, "on_each_pair's_order": {"agree": 2, "disagree": 0, "too_close_to_tell": 1}, "mean_difference": -9.3, "mean_absolute_difference_as_percent_of_the_mean_size": 1.8, "mean_absolute_difference_in_changes_between_members_as_percent_of_their_mean_size": 42.2}, "CCSD(T) against ωB97M-V": {"on_each_member's_sign": {"agree": 3, "disagree": 0}, "on_each_pair's_order": {"agree": 2, "disagree": 0, "too_close_to_tell": 1}, "mean_difference": -19.5, "mean_absolute_difference_as_percent_of_the_mean_size": 3.8, "mean_absolute_difference_in_changes_between_members_as_percent_of_their_mean_size": 29.1}}}, {"quantity": "the length of the bond that breaks, in Å", "methods_and_checks": ["Relaxed in PBE0-D3(BJ), in the DFT code. On 33 measured gas-phase bond lengths, PBE0-D3(BJ) is off by a mean of 0.009 Å (0.5%), and passes the marks that were set beforehand."], "members": [{"member": "LaCl3", "PBE0-D3(BJ)": 2.573}, {"member": "LaCl2", "PBE0-D3(BJ)": 2.543}, {"member": "LaCl", "PBE0-D3(BJ)": 2.512}]}]}